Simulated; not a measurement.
{"formula": "HfZr2Pd4Sb4", "space_group": "I-42m", "property": "lattice thermal conductivity", "of": {"temperature_K": 300}, "method": {"name": "the phonons' Boltzmann equation with three-phonon, four-phonon and isotope scattering, and wave-like tunnelling between branches, on forces from r²SCAN", "program": "The DFT code, phono3py 4.13 and FourPhonon 1.3, with our own scripts for the force constants", "known_error": "In our test of r²SCAN near 300 K on 44 crystals that are bonded in three dimensions, it lay typically 13% above single crystals' measured values and 50% above polycrystals', and one in ten was off by a factor of 2."}, "notes": ["Hf and Zr are ordered here on sites with like surroundings, over which a real sample may mix them at random. The conductivity is the ordered model's. Scattering by disorder is left out, so the disordered alloy's may be several times lower, above all where it mixes unlike masses.", "The conductivity is a mean over directions, for the perfect lattice as it is at 0 K, whether or not that survives to this temperature.", "The force constants were fitted to the forces in 126 randomly displaced supercells, with Born charges found by perturbation theory with r²SCAN.", "The strongest bonds set the cubic forces' share, which says little of a loosely held atom.", "The carriers' medians are weighted by the heat that each mode carries, and that of the free path needn't be the product of the other two. These medians follow whichever modes still carry the heat, so more scattering can raise them.", "Branches are counted from the lowest at each wavevector.", "The phonons' mesh has 810 wavevectors, and a listed mode's share of the heat is that of all its equivalent wavevectors together. The modes nearest Γ also stand for the longer waves that the mesh misses, so their shares, and those of the lowest frequencies, depend on the mesh.", "Tunnelling between branches is in the conductivity, and is left out of the shares of the heat and of the medians.", "The grains' walls are taken to scatter every phonon.", "An element's sites are numbered in the order in which the structure lists them.", "Wavevectors q are in the reciprocal axes of the conventional cell.", "The values leave out spin–orbit coupling."], "caution": "The crystal's structure or ground state is in some doubt; see the notes after the results.", "structure": {"cell": {"a": 6.337, "c": 12.507}, "sites": [["Hf", "2a", 0, 0, 0], ["Zr", "4d", 0, 0.5, 0.25], ["Pd", "8i", 0.2389, 0.2389, 0.128], ["Sb", "4c", 0, 0.5, 0], ["Sb", "4e", 0, 0, 0.2605]], "relaxed_in": "r²SCAN", "starting_structure": "a calculated one from the Open Quantum Materials Database"}, "values": {"conductivity_W_per_m_K": 7.2, "conductivity_by_axis_W_per_m_K": {"a": 7.1, "b": 7.1, "c": 7.3}, "isotopically_pure_conductivity_W_per_m_K": 7.3, "conductivity_in_100_nm_grains_W_per_m_K": 3.7, "frequency_below_which_heat_is_carried_in_100_nm_grains_cm-1": {"50%": 56, "90%": 131}, "percent_of_heat_by_the_lowest_three_branches_in_100_nm_grains": 68, "lattice_thermal_diffusivity_mm2_per_s": 4.1, "isochoric_heat_capacity_MJ_per_m3_K": 1.74, "heat_carriers": {"median_free_path_nm": 93, "median_speed_km_per_s": 2.2, "median_lifetime_ps": 33, "percent_of_heat_capacity_that_carries_half_the_heat": 0.84}, "frequency_below_which_heat_is_carried_cm-1": {"50%": 41, "90%": 98}, "percent_of_heat_by_frequency_cm-1": {"0 to 20": 13, "20 to 40": 36, "40 to 60": 26, "60 to 80": 10, "80 to 100": 7, "100 to 120": 3, "120 to 140": 2, "over 140": 4}, "percent_of_heat_by_branch": {"1": 28, "2": 27, "3": 27, "4": 2, "5": 2, "6": 2, "7 to 33": 12}, "modes_that_carry_the_most_heat": [{"branch": 3, "at": "q = (1/9, 0, 0)", "equivalent_wavevectors": 4, "frequency_cm-1": 25, "speed_km_per_s": 4.3, "lifetime_ps": 110, "percent_of_heat": 4.4}, {"branch": 3, "at": "q = (1/9, 0, 1/5)", "equivalent_wavevectors": 8, "frequency_cm-1": 36, "speed_km_per_s": 4.3, "lifetime_ps": 61, "percent_of_heat": 4.2}, {"branch": 2, "at": "q = (1/9, 0, 0)", "equivalent_wavevectors": 4, "frequency_cm-1": 15, "speed_km_per_s": 2.5, "lifetime_ps": 210, "percent_of_heat": 3.1}, {"branch": 1, "at": "q = (1/9, 0, 0)", "equivalent_wavevectors": 4, "frequency_cm-1": 14, "speed_km_per_s": 2.4, "lifetime_ps": 220, "percent_of_heat": 2.9}, {"branch": 1, "at": "q = (1/9, 0, 1/5)", "equivalent_wavevectors": 8, "frequency_cm-1": 16, "speed_km_per_s": 2.0, "lifetime_ps": 180, "percent_of_heat": 2.7}, {"branch": 2, "at": "q = (1/9, 0, 1/5)", "equivalent_wavevectors": 8, "frequency_cm-1": 20, "speed_km_per_s": 2.5, "lifetime_ps": 120, "percent_of_heat": 2.6}, {"branch": 3, "at": "q = (0, 0, 1/5)", "equivalent_wavevectors": 2, "frequency_cm-1": 23, "speed_km_per_s": 4.3, "lifetime_ps": 150, "percent_of_heat": 2.6}, {"branch": 3, "at": "q = (1/9, 1/9, 1/5)", "equivalent_wavevectors": 8, "frequency_cm-1": 45, "speed_km_per_s": 4.3, "lifetime_ps": 36, "percent_of_heat": 2.2}], "heat_capacity_weighted_anharmonic_linewidth_percent_of_frequency": 0.57, "cubic_forces_at_classical_thermal_displacements_percent_of_harmonic": 15, "four_phonon_percent_of_heat_carrying_phonons_scattering": 3, "tunnelling_percent_of_conductivity": 1}, "ground_state": {"method": "r²SCAN", "program": "dft", "energy_above_hull_meV_per_atom": 0, "magnetic_order": "none"}, "notes_on_the_results": {"notes": ["The conductivity would be 3% higher without four-phonon scattering, and unchanged in the relaxation-time approximation.", "Our own correction for the longest sound waves, which phono3py's mesh samples poorly, gives 13% of the conductivity.", "By the fitted force constants, the lowest optical mode at Γ is 93 cm⁻¹, moving the atoms mostly perpendicular to c, with 62% of its kinetic energy on Sb (54% on Sb1) and 31% on Pd; and the lowest mode of the waves that double the cell, at q = (1/2, 0, 1/2), is 53 cm⁻¹, with 38% of its kinetic energy on Sb (21% on Sb1 and 17% on Sb2), 33% on Pd and 20% on Hf. A mode can be low because its atoms are heavy, so these shares needn't show which atom is held most loosely.", "A separate calculation of its harmonic spectrum, by frozen waves, found no imaginary mode at its own wavevectors.", "The remaining notes are on the crystal's structure and ground state.", "Without spin–orbit coupling, a narrow gap in r²SCAN of a compound of Sb, Te, Hg or Tl can be too wide as well as too narrow."]}, "run_times": {"this_property": ["Drawing of randomly displaced supercells: 2 s on 4 vCPUs (AMD EPYC).", "r²SCAN single point, 118 runs: from 10 s (33 atoms, 12 k-points) to 51 s (55 atoms, 16 k-points) on 16 vCPUs (AMD EPYC), summing to 44 min.", "r²SCAN single point, 12 runs (33 atoms, 9 k-points): 30 to 36 s each on 4 vCPUs (AMD EPYC), summing to 6.7 min.", "r²SCAN DFPT permittivity and Born charges with their ground state (11 atoms, 5×5×5 k-mesh, further k-points of its own for the field's response): 37 s on 16 vCPUs (AMD EPYC).", "phono3py and FourPhonon, phonon Boltzmann transport with three-phonon scattering and randomly sampled four-phonon processes, after a fit of force constants to given forces (11 atoms, 810 three-phonon q-points): 3.0 min on 16 vCPUs (AMD EPYC).", "Together these used 13 vCPU-hours."]}}